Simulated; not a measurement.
{"formula": "BaYAgSe3", "space_group": "Cmcm", "property": "point defect", "of": {"defect": "Tb on Y's site"}, "method": {"name": "HSE06 supercell at one k-point, with the atoms held where r²SCAN+rVV10 left them after a search in PBEsol, and corrected for its size, with the 4f electrons of Tb held in the core, as many as Tb³⁺ has", "program": "VASP 6.6.1, with our DFT code for the band gap and the permittivities, and pydefect 0.10.1 for the correction", "known_error": "This sort of defect wasn't checked systematically, but donors' levels deeper than 0.1 eV were 0.3 eV from measured ones on average, and anion vacancies' 0.5 eV; any level at which the 4f shell of Tb gains or loses an electron is missing, and so is any charge that needs one."}, "notes": ["Charges from +2 to −2 were calculated, in a supercell of 48 atoms whose images lie 9.5 Å apart. There, at one mean-value k-point, away from Γ, VASP relaxed 13 defect structures with PBEsol, and then, with r²SCAN+rVV10, the best at each charge that the defect held. A relaxation stops, often at its first step in the second functional, once it is predicted to gain under 4 meV more in the first or 8 meV in the second, and that gain is counted. One that runs out of steps may have up to 50 meV left. The size correction (after Kumagai and Oba) uses a static permittivity of 12.8 to 16.5 by axis.", "VASP then ran HSE06 on one of the defect's structures and on the perfect cell, with the atoms held. Those are the states that were stable in r²SCAN or might become so, and the hybrid hasn't tested any other charge. The valence-band top is the perfect cell's highest level, moved by r²SCAN's step from its k-point to the true top, and the gap of 2.1 eV is HSE06's by our DFT code.", "The 4f electrons of Tb are held in the core, so any band edge, level or trapping that they would bring is left out.", "An electron that might trap itself beside it wasn't sought. Only the nearest neighbours are listed, so longer bonds may be left out.", "The remaining notes are on the crystal's structure and ground state.", "r²SCAN+rVV10 puts Cu's and Ag's filled d levels too high, so such a compound's gap is typically 0.6 to 1.1 eV too narrow, and can close."], "values": {"host_band_gap_eV": 2.07, "stable_charges": [0], "transition_levels": []}, "structure": {"cell": {"a": 4.253, "b": 14.098, "c": 10.678}, "sites": [["Ag", "4c", 0, 0.4682, 0.25], ["Ba", "4c", 0, 0.7503, 0.25], ["Y", "4a", 0, 0, 0], ["Se", "4c", 0, 0.0787, 0.25], ["Se", "8f", 0, 0.3629, 0.0494]], "relaxed_in": "r²SCAN+rVV10", "starting_structure": "a measured one from the Crystallography Open Database"}, "ground_state": {"method": "r²SCAN+rVV10", "program": "our DFT code", "energy_above_hull_meV_per_atom": 0, "magnetic_order": "none"}, "notes_on_the_results": {"notes": ["The defect is neutral at every Fermi level, with no level found in the gap. No positive state was found to be stable in the gap. No negative state was found to be stable in the gap.", "Counting from the valence-band top, the study from r²SCAN+rVV10's energies, in the same gap, has no level in the gap.", "At a charge of 0, it has 6 Se at 2.89 to 2.93 Å and 4 Ag at 3.44 Å, where Y had 6 Se at 2.89 to 2.92 Å and 4 Ag at 3.44 Å."]}, "run_times": {"this_property": ["Our DFT code, r²SCAN single point, 2 runs (12 atoms): 15 s (48 k-points) and 25 s (144 k-points) on 4 vCPUs (AMD EPYC).", "Our DFT code, r²SCAN single point with band energies (12 atoms, 48 k-points, bands at 52 k-points): 10 s on 16 vCPUs (AMD EPYC).", "Our DFT code, r²SCAN single point with band energies, 2 runs (12 atoms): 11 s (48 k-points, bands at 8 k-points) and 13 s (81 k-points, bands at 4 k-points) on 4 vCPUs (AMD EPYC).", "Our DFT code, HSE06 single point (12 atoms, 48 k-points): 1.8 min on 16 vCPUs (AMD EPYC).", "Our DFT code, r²SCAN DFPT Γ-point phonons, permittivity and Born charges with their ground state (12 atoms, 81 k-points, further k-points of its own for the field's response): 76 s on 16 vCPUs (AMD EPYC).", "pydefect, finite-size charge corrections, 14 runs: 1 to 3 s each on 4 vCPUs, summing to 34 s.", "Its runs, timed or not, include those on the perfect crystal, and the semilocal search for the defect's structures."]}}